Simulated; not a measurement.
{"formula": "Ti2Fe2Rh2InGa", "space_group": "P-4m2", "property": "optical response and colour of a metal", "method": {"name": "r²SCAN", "program": "dft", "known_error": "In our tests on 21 metals, its reflectance near 633 nm missed the measured one by 4 percentage points in the median, but by 19 to 28 in copper, TiN and AuAl₂, and in an earlier test by 38 in VN."}, "notes": ["The spectrum is that of independent particles, without local fields or spin–orbit coupling. The free electrons' damping isn't calculated, but taken as 0.1 eV. The transitions between bands are smeared by 0.1 eV, and their lifetimes, which would smooth peaks and dips, are left out.", "A reflectance is a flat surface's at normal incidence, and the colour is that of its mirror reflection in daylight. They and ε are means over polarisations. The film is free-standing and has that mean ε, and the sunlight is AM1.5G. The sphere is far smaller than the wavelength, and a value for a range is a mean over photon energy. The dip is the lowest clear local minimum from 390 to 750 nm, and its place is only rough.", "These are the figures of the magnetic order that is given, and can change much with that order. The plasma energy and colour can be far off if the moments are false.", "The lowest plasmon is taken as the first energy at which ε₁ rises through zero with an ε₂ under 2, or under 5 if that zero is sharp. The strongest peak of energy loss can lie far higher. Over 8 eV ε₁ often grazes zero, so the plasmon can be many eV wide, and another zero could have counted. Its energy hasn't been tested against measurement.", "The remaining notes are on the crystal's structure and ground state.", "r²SCAN puts the magnetic metals Cr, Fe and Co too low in energy beside many of their compounds, so one that has been made can seem unstable, most of all where that element is among its competing phases.", "r²SCAN can give a metal moments that are too large, or that the real one lacks, and can choose the wrong order."], "structure": {"cell": {"a": 4.361, "c": 6.084}, "sites": [["Ti", "1a", 0, 0, 0], ["Ti", "1c", 0.5, 0.5, 0.5], ["Fe", "2g", 0, 0.5, 0.2613], ["Rh", "2g", 0, 0.5, 0.7321], ["In", "1b", 0.5, 0.5, 0], ["Ga", "1d", 0, 0, 0.5]], "relaxed_in": "r²SCAN", "starting_structure": "a calculated one from the Open Quantum Materials Database"}, "values": {"unscreened_plasma_energy_of_free_electrons_eV": 2.8, "least_unscreened_plasma_energy_over_polarisations_eV": 2.73, "polarisation_of_plasmon_and_onset": "none, as they are those of the mean ε", "lowest_plasmon_eV": 14.43, "interband_onset_eV": null, "reflectance_percent": {"450 nm": 53, "550 nm": 49, "633 nm": 49, "650 nm": 50}, "permittivity_at_633_nm": {"ε1": 5.8, "ε2": 18}, "dip_in_reflectance": {"wavelength_nm": 590, "reflectance_percent": 47}, "interband_ε2": {"0.5 eV": 58, "0.75 eV": 42, "1 eV": 36, "1.25 eV": 30, "1.5 eV": 23, "2 eV": 18, "3 eV": 18, "5 eV": 9.6}, "colour_CIELAB": {"L*": 76, "a*": -2, "b*": -4, "C*": 4}, "sunlight_absorbed_by_an_opaque_piece_percent": 46, "daylight_through_a_10_nm_film_percent": 21, "width_of_hyperbolic_range_eV": 0.0, "absorption_of_a_small_sphere_in_water_um2_per_um3": {"400 to 700 nm": 11, "700 to 1350 nm": 4.8}, "mean_interband_ε2_from_800_to_2500_nm": 36}, "ground_state": {"method": "r²SCAN", "program": "dft", "energy_above_hull_meV_per_atom": 97, "magnetic_order": "antiferromagnetic"}, "notes_on_the_results": {"notes": ["The free electrons' plasma energy is 2.80 eV (2.7 across c and 3.0 along c). The mean ε₁ first rises through zero at 0.34 eV, but with an ε₂ of 71 that is too damped to count as a plasmon. The lowest zero that is sharp, or has little loss, is the plasmon at 14.43 eV.", "Up to 8 eV, the mean ε₂ of the transitions between bands has a local peak of 24 at 2.5 eV. It is already over 1 at 0.3 eV, the lowest energy that is looked at, so no onset is given. A clear window, in which it stays under 1 just above the plasmon, is looked for only where the plasmon lies under 5 eV.", "At 633 nm, depending on the polarisation, it reflects 49% across c and 47% along c, a contrast of 2 points.", "The absorption of a small sphere of it in water has no strong, clear peak between 0.5 and 5 eV, but rises to 56 μm² per μm³ by 5 eV. The sphere's plasmon needs ε₁ near −3.5 and a small ε₂.", "From 3.51 eV to 4.02 eV, ε₁ is negative for one polarisation and positive for another, and that is the widest of several such stretches. But to count as hyperbolic it has to be larger in size than ε₂ in both, and no such range is 0.05 eV wide. Within that stretch it comes nearest at 3.83 eV, where ε is 0.94 + 14i across c and −0.99 + 14i along c."]}, "run_times": {"this_property": ["r²SCAN single point with independent-particle optics (8 atoms, 768 k-points, 384-point k-mesh for the optics, 125 bands, k·p interpolation between the k-points, spin-polarised): 55 s on 16 vCPUs (AMD EPYC)."]}}